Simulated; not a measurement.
{"formula": "SnO2", "space_group": "P4_2/mnm", "property": "a dopant's or impurity's charge states, levels and formation energy", "of": {"defect": "F on O's site"}, "series": ["Guests on O's site in SnO2 (P4_2/mnm)", "F on O's site in different crystals"], "results": {"r²SCAN": {"method": {"name": "r²SCAN supercell at one k-point, searched from several starting structures in PBEsol, corrected for its size, and set against HSE06's band edges, with the energies of the states that are stable or nearly so from a larger supercell of 144 atoms", "program": "VASP 6.6.1 for the supercells and the alignment of the band edges, and our DFT code for the host's permittivities, gap in HSE06 and competing phases, with our own scripts for the search, the relaxations and the size correction", "known_error": "As it's run here, 16 levels of single donors were 0.12 eV from measured ones on average, or 39% of their mean depth. It gave no value for 4 more, which may be the harder ones. The tests of the method as it's run here weren't blind: the calculation, and our rules for which values count, were refined after results on those cases had been seen, though nothing was fitted to them. With earlier builds and no larger supercell, a blind test missed our pass mark on 20 donors, whose depths were 0.15 eV from measured ones on average (75% of the mean depth). Formation energies were checked only for 8 interstitial 3d metals in Si, and were 0.43 eV (16%) from measured ones on average, and mostly too low.", "formation_energies": "They are VASP's, all lowered by 0.10 eV, which is our DFT code's difference from it on single points at a charge of +1, each with its own elements. That is because VASP's PAW files here are lighter."}, "values": {"host_band_gap_in_HSE06_eV": 2.85, "stable_charges": [1, 0], "further_charges_may_be_stable": true, "transition_levels": [{"charges": "+1/0", "rests_on": "a hydrogen-like model with r²SCAN's band mass", "above_valence_band_eV": 2.83, "below_conduction_band_eV": 0.02, "kind": "shallow donor"}], "formation_energy_with_fermi_level_at_valence_band_top_eV": {"+1": -2.47, "0": 0.35}, "formation_energy_with_fermi_level_in_mid_gap_eV": -1.05, "growth_for_these_energies": {"favours_the_defect": "most", "chemical_potentials_from_elements_at_0_K_eV": {"F": -3.61, "O": -2.81}, "in_equilibrium_with": ["solid SnF₂ from the Materials Project"]}}, "bader_charges": {"method": "Bader's partition of r²SCAN's density in our DFT code, on VASP's structures and spins, in units of e. They are usually much smaller than formal charges.", "by_the_cell's_charge": {"+1": {"guest": -0.79, "atom_that_it_replaces": -1.31, "nearest_neighbours": [{"element": "Sn", "count": 3, "mean_charge": 2.64, "in_the_perfect_crystal": 2.63}, {"element": "O", "count": 1, "mean_charge": -1.29, "in_the_perfect_crystal": -1.31}]}}}, "second_code": {"method": "Our DFT code repeated the stable states in r²SCAN as single points on VASP's structures and spins, with its own PAW files and its own energies of the elements. It then searched each for a lower electronic state, with the spin free and the atoms held. The structures, the band edges, any change in a larger supercell and any hydrogen-like estimate are taken from the first calculation, so those aren't checked.", "formation_energy_from_the_elements_in_mid_gap": {"VASP_eV": -1.75, "dft_eV": -1.85, "difference_as_percent": -5.8}, "search_by_charge": {"+1": "It found no state more than 0.05 eV lower."}}}, "HSE06": {"method": {"name": "HSE06 supercell at one k-point, with the atoms relaxed from where r²SCAN left them after a search in PBEsol, and corrected for its size, with r²SCAN's changes of energy in a larger supercell of 144 atoms", "program": "Our DFT code, after the semilocal runs in VASP 6.6.1, with our own scripts for the search, the relaxations and the size correction", "known_error": "As it's run here, 19 levels of single donors were 0.10 eV from measured ones on average, or 32% of their mean depth. It gave no value for 1 more, which may be the harder ones. The tests of the method as it's run here weren't blind: the calculation, and our rules for which values count, were refined after results on those cases had been seen, though nothing was fitted to them. With an earlier build of VASP, no larger supercell and the atoms held, a blind test missed our pass mark on 20 donors, whose depths were 0.13 eV from measured ones on average (59% of the mean depth)."}, "values": {"host_band_gap_eV": 2.86, "stable_charges": [1, 0], "further_charges_may_be_stable": true, "transition_levels": [{"charges": "+1/0", "rests_on": "a hydrogen-like model with r²SCAN's band mass", "above_valence_band_eV": 2.84, "below_conduction_band_eV": 0.03, "kind": "shallow donor"}]}}, "DD-RSH-CAM": {"method": {"name": "DD-RSH-CAM supercell at one k-point, with the atoms relaxed from where r²SCAN left them after a search in PBEsol, and corrected for its size, with r²SCAN's changes of energy in a larger supercell of 144 atoms", "program": "Our DFT code, after the semilocal runs in VASP 6.6.1, with our own scripts for the search, the relaxations and the size correction", "known_error": "As it's run here, 20 levels of single donors were 0.15 eV from measured ones on average, or 50% of their mean depth, and mostly too deep. The tests of the method as it's run here weren't blind: the calculation, and our rules for which values count, were refined after results on those cases had been seen, though nothing was fitted to them. With an earlier build of VASP, no larger supercell and the atoms held, a blind test missed our pass mark on 17 donors, whose depths were 0.19 eV from measured ones on average (79% of the mean depth)."}, "values": {"host_band_gap_eV": 4.14, "stable_charges": [1, 0], "further_charges_may_be_stable": true, "transition_levels": [{"charges": "+1/0", "rests_on": "a hydrogen-like model with r²SCAN's band mass", "above_valence_band_eV": 4.12, "below_conduction_band_eV": 0.03, "kind": "shallow donor"}]}}}, "agreement": "The functionals r²SCAN, HSE06 and DD-RSH-CAM agree that this defect can turn positive (a donor level), and that it is stable at a charge of +1 and 0. A level counts here however deep it is, and needn't dope the crystal. Further charges may be stable in each. The one level that can be compared is (+1/0): r²SCAN, HSE06 and DD-RSH-CAM make it shallow by the same hydrogen-like model, and differ by 1% of the gap. These results aren't independent: the hybrids start from r²SCAN's structures and spins, or from each other's, and try no other charge, and r²SCAN takes HSE06's band edges.", "formation_energy_from_the_elements_in_mid_gap": {"about": "The guest comes from its element at 0 K, and any atom that it replaces returns to its own, so no compound limits their chemical potentials. The Fermi level is in the middle of HSE06's gap, and each method has its own lowest charge there. The elements have r²SCAN's structures and magnetic orders in each method, but for weak moments and moves worth under 0.05 eV, and any change that r²SCAN found in a larger supercell is added in each. Unless it's noted otherwise, the r²SCAN and rev-vdW-DF2 values are VASP's, shifted by our DFT code's difference from it on single points in r²SCAN. The HSE06 value comes from the same code and supercells as its levels, with no dispersion forces. The rev-vdW-DF2 value comes from single points in VASP on r²SCAN's structures and spins, at each charge within 0.5 eV of the lowest in r²SCAN. HSE06's and rev-vdW-DF2's formation energies haven't been checked against measurements.", "r²SCAN": {"program": "VASP, shifted towards our DFT code", "charge": 1, "energy_eV": -1.85}, "HSE06": {"program": "our DFT code", "charge": 1, "energy_eV": -1.85, "by_charge_with_fermi_level_at_valence_band_top_eV": {"+1": -3.28}}, "rev-vdW-DF2": {"program": "VASP, shifted towards our DFT code", "charge": 1, "energy_eV": -1.69}, "agreement": {"on_the_sign": "they agree", "spread_eV": 0.16, "spread_as_percent_of_the_mean_size": 9}}, "explaining_quantities": {"about": "These are for the first supercell, and the charges that came out stable, except those whose energy is only an estimate. Each functional relaxes from the last one's structure, and stops once it's predicted to gain under 8 meV more (16 in r²SCAN, after its first step), so distances may be a few hundredths of an Å off its own minimum, or still the last one's. One k-point can split bonds that should be equal, by as much as 6% for a soft centre in a narrow gap, and so a splitting of that size doesn't show a real distortion. A guest's move off its site may be false too. Orbitals are Kohn–Sham ones at the supercell's one k-point, which misses the band edges, and count from that functional's own valence-band top with no correction for the cell's charge, so they aren't transition levels. The nearest atoms needn't all be bonded.", "host_band_edges_on_r²SCAN's_structure_with_the_mean_potentials_aligned": {"r²SCAN": {"valence_band_top_eV": 0.0, "conduction_band_bottom_eV": 1.8}, "HSE06": {"valence_band_top_eV": -0.92, "conduction_band_bottom_eV": 1.93}}, "host_static_permittivity_in_r²SCAN_principal_values": [9.6, 12.0, 12.0], "r²SCAN": {"moments_and_shares": "within VASP's atomic spheres", "nearest_atoms_of_the_replaced_atom_Å": {"Sn": [2.06, 2.07, 2.07]}, "by_charge": {"+1": {"no_atom_moved_in_this_functional": true, "nearest_atoms_Å": {"Sn": [2.19, 2.2, 2.2], "O": [2.59]}, "guest_off_its_site_Å": 0.01, "largest_move_of_a_host_atom_Å": 0.14, "the_cell's_moment_μB": 0, "highest_filled_orbital": {"eV": -0.21, "percent_on_the_guest": 0}, "lowest_empty_orbital": {"eV": 2.66, "percent_on_the_guest": 1}}}}, "HSE06": {"moments_and_shares": "Hirshfeld's and Voronoi's, in our DFT code", "nearest_atoms_of_the_replaced_atom_Å": {"Sn": [2.06, 2.06, 2.06]}, "by_charge": {"+1": {"nearest_atoms_Å": {"Sn": [2.2, 2.2, 2.21], "O": [2.58]}, "guest_off_its_site_Å": 0.02, "largest_move_of_a_host_atom_Å": 0.15, "the_cell's_moment_μB": 0, "highest_filled_orbital": {"eV": -0.21, "percent_on_the_guest": 0}, "lowest_empty_orbital": {"eV": 3.77, "percent_on_the_guest": 1}}}}, "DD-RSH-CAM": {"moments_and_shares": "Hirshfeld's and Voronoi's, in our DFT code", "nearest_atoms_of_the_replaced_atom_Å": {"Sn": [2.06, 2.06, 2.07]}, "by_charge": {"+1": {"nearest_atoms_Å": {"Sn": [2.2, 2.2, 2.2], "O": [2.57]}, "guest_off_its_site_Å": 0.02, "largest_move_of_a_host_atom_Å": 0.15, "the_cell's_moment_μB": 0, "highest_filled_orbital": {"eV": -0.21, "percent_on_the_guest": 0}, "lowest_empty_orbital": {"eV": 5.11, "percent_on_the_guest": 1}}}}}, "structure": {"host": {"relaxed_in": "r²SCAN", "relaxed_by": "our DFT code", "cell": {"a": 4.759, "c": 3.201}, "sites": [["Sn", "2a", 0, 0, 0], ["O", "4f", 0.3059, 0.3059, 0]], "starting_structure": "a measured one from the Crystallography Open Database"}, "defect_in_r²SCAN": {"supercell_vectors_Å": [[9.519, 0.0, 0.0], [0.0, 9.519, 0.0], [0.0, 0.0, 9.603]], "the_16_nearest_atoms_from_the_guest_by_charge_Å": {"+1": [["Sn", -1.54, -1.55, 0.0], ["Sn", 1.01, 1.0, 1.67], ["Sn", 1.02, 1.0, -1.67], ["O", 1.84, 1.82, 0.0], ["O", -2.34, -0.52, 1.57], ["O", -2.34, -0.52, -1.57], ["O", -0.5, -2.35, 1.57], ["O", -0.5, -2.35, -1.57], ["O", -0.51, 2.35, 1.59], ["O", -0.51, 2.35, -1.59], ["O", 2.36, -0.53, 1.59], ["O", 2.36, -0.53, -1.59], ["O", 0.03, 0.01, 3.17], ["O", 0.02, 0.02, -3.18], ["O", -2.9, 1.85, 0.0], ["O", 1.87, -2.92, 0.0]]}}}, "notes": {"on all the methods": ["Charges from +1 to −1 were calculated, in a supercell of 72 atoms whose images lie 9.5 Å apart. There, at one mean-value k-point, away from Γ, VASP relaxed 14 defect structures with PBEsol, and then, with r²SCAN, the best at each charge that the defect held. A relaxation stops, often at its first step in the second functional, once it is predicted to gain under 4 meV more in the first or 8 meV in the second (16 after its first step), and that gain is counted. One that runs out of steps may have up to 50 meV left. The size correction (after Kumagai and Oba) uses a static permittivity of 9.6 to 12.0 by axis. Of the structures in PBEsol, 4 began from random distortions, at a charge of +1. Where PBEsol left other forms near the best there, the lowest few were relaxed in r²SCAN too. That stage found no clearly lower state that is counted.", "At a charge of −1 the extra electrons spread widely from each of the search's usual starting structures that settled in PBEsol, whose conduction band lies too low. So four distorted starting structures were relaxed again at a k-point where that band lies 1.65 eV higher. None gave a settled structure with those electrons localised in the gap. A DX centre isn't ruled out.", "Only the nearest neighbours are listed, so longer bonds may be left out.", "Every value leaves out spin–orbit coupling, which in r²SCAN hardly changes the host's gap.", "The host was relaxed with its symmetry kept. On a coarser k-mesh that both codes took, VASP's gap with the supercell's PAW files differs from our DFT code's in HSE06 by −0.016 eV (−0.5%), and in DD-RSH-CAM by −0.038 eV (−0.9%).", "DD-RSH-CAM's share of exact exchange comes from the electronic permittivity in r²SCAN, and wasn't made self-consistent. Fitted to the screening in the random-phase approximation on r²SCAN's bands, its inverse range is 1.46 Å⁻¹.", "The search can still miss a lower structure. In 91 settled defects of a random sample, twelve further random starting structures at each charge that they held lowered the least energy at some Fermi level by over 0.1 eV in 11, in r²SCAN's first supercell. The median of those falls was 0.4 eV (17% of the gap), and the largest 1.9 eV. Counting unstable charges too, 27 of 424 states fell by over 0.1 eV. This record's values include no such further random structures.", "To scale any error here, 0.1 eV is 3.5% of this crystal's gap in HSE06. The tests and other runs of ours that the methods' notes cite mostly used earlier builds of the programs."], "on r²SCAN": ["Aligned by the mean electrostatic potential, HSE06's valence-band top lies 0.92 eV below r²SCAN's, and its conduction-band bottom 0.13 eV above r²SCAN's, whose gap is 1.80 eV with the supercell's settings. Unless it is said below, a deep level stays put while those edges move, so its depth changes by that edge's shift.", "With r²SCAN, VASP also relaxed the states that are stable or nearly so in a larger supercell, of 144 atoms whose images lie 13.5 Å apart, and corrected them likewise. That changed their energies by 0.00 eV at +1. The results include those changes, while the structures are the first cell's. Any other charge takes the change of the nearest one that was repeated. Counting from the valence-band top, the first cell alone gave (+1/0) shallow, about 0.025 eV from the conduction-band bottom by a hydrogen-like model.", "The level (+1/0) is shallow: no deeper state of its electron was found by a search that began in PBEsol, and a hydrogen-like model with a calculated band mass of 0.22 free-electron masses binds it by roughly 0.025 eV.", "At a charge of +1, it has 3 Sn at 2.19 Å and 1 O at 2.59 Å, where O had 3 Sn at 2.06 Å and 1 O at 2.61 Å.", "F₂ and O₂ are taken as no richer than at 1000 K and 1 bar, and all else is at 0 K. With the Fermi level less than 2.47 eV above the valence-band top its energy is below zero, so it would form until it had pushed the Fermi level back.", "HSE06 often makes so wide a gap too narrow, by a few tenths of an eV or, in the widest, by over 2 eV, so levels may lie further from one edge or both than is given, and one just inside the true gap may be missed. The edges' error also passes into the formation energies of charged states, and of those with a shallow or localised carrier.", "The chemical potentials rest on energies at 0 K in r²SCAN, by our DFT code, of the elements, the host and any competing phases, each relaxed within its symmetry and searched for lower magnetic states in small cells. Those phases were picked from lists of known and predicted crystals by earlier calculations and learned potentials' estimates, so one may have been missed. Unmeasured cells that seem to be only the host with a little of the guest weren't counted.", "The formation energy depends only on the difference between the two chemical potentials, and other pairs may give the same."], "on HSE06": ["Our DFT code then relaxed the perfect cell and two of the defect's structures in HSE06, on the same lattice. The perfect cell's atoms hardly moved. The valence-band top and the gap of 2.86 eV are HSE06's by our DFT code for the crystal's own cell, whose atoms were relaxed likewise, but on a k-mesh and with its symmetry kept. That widened the gap by 0.01 eV.", "At each structure's end our DFT code searched for a lower electronic state, with the net spin free. The atoms were held in that search, so it can miss a state that is lower only once they have moved. For the states that count it found none more than 0.03 eV lower.", "With r²SCAN, VASP also relaxed the states that are stable or nearly so in a larger supercell, of 144 atoms whose images lie 13.5 Å apart, and corrected them likewise. That changed their energies by 0.00 eV at +1. HSE06 wasn't run in that cell, and its energies at those charges are given the same changes. Any other charge takes the change of the nearest one that was repeated.", "As the Fermi level rises through the gap, the defect's charge goes from +1 to 0. (+1/0) is shallow: no deeper state of its electron was found, and a hydrogen-like model with a calculated band mass of 0.22 free-electron masses binds it by roughly 0.025 eV. No negative state was found to be stable in the gap.", "Counting from the valence-band top, the study from r²SCAN's energies, in HSE06's gap of 2.85 eV on r²SCAN's structure, has (+1/0) shallow, about 0.025 eV from the conduction-band bottom by a hydrogen-like model.", "At a charge of +1, it has 3 Sn at 2.20 Å and 1 O at 2.58 Å, where O had 3 Sn at 2.06 Å and 1 O at 2.61 Å.", "In HSE06 some of the charge is in a band at a charge of 0, so that state is left out.", "The defect's own relaxation in HSE06 gained 0.00 eV at +1.", "These further numbers aren't settled. A state at a charge of 0 isn't counted, since some of the charge is in a band. If it is counted, then by HSE06's own states, at +1 and 0, (+1/0) lies 0.64 eV inside the conduction band. The energy of so spread an electron depends on the cell. At its one k-point, the perfect crystal's lowest empty level lies 1.00 eV above the conduction-band bottom, and the electron gains up to 0.15 eV by exchange with itself.", "A shallow level's depth isn't the hybrid's own, since the model takes the mass and permittivity that the study in r²SCAN used. HSE06 often makes so wide a gap too narrow, by a few tenths of an eV or, in the widest, by over 2 eV, so levels may lie further from one edge or both than is given, and one just inside the true gap may be missed."], "on DD-RSH-CAM": ["Our DFT code then relaxed the perfect cell and two of the defect's structures in DD-RSH-CAM, on the same lattice. The perfect cell's atoms moved by up to 0.01 Å, which gained 0.02 eV, and the defect's structures were given the same moves beforehand. The valence-band top and the gap of 4.14 eV are DD-RSH-CAM's by our DFT code for the crystal's own cell, whose atoms were relaxed likewise, but on a k-mesh and with its symmetry kept. That widened the gap by 0.02 eV. DD-RSH-CAM's share of exact exchange falls from 100% at short range to 24% at long range, which is the inverse of the crystal's electronic permittivity, and is half way between at 0.3 Å.", "At each structure's end our DFT code searched for a lower electronic state, with the net spin free. The atoms were held in that search, so it can miss a state that is lower only once they have moved. For the states that count it found none more than 0.03 eV lower.", "With r²SCAN, VASP also relaxed the states that are stable or nearly so in a larger supercell, of 144 atoms whose images lie 13.5 Å apart, and corrected them likewise. That changed their energies by 0.00 eV at +1. DD-RSH-CAM wasn't run in that cell, and its energies at those charges are given the same changes. Any other charge takes the change of the nearest one that was repeated.", "As the Fermi level rises through the gap, the defect's charge goes from +1 to 0. (+1/0) is shallow: no deeper state of its electron was found, and a hydrogen-like model with a calculated band mass of 0.22 free-electron masses binds it by roughly 0.025 eV. No negative state was found to be stable in the gap.", "Counting from the valence-band top, the study from r²SCAN's energies, in HSE06's gap of 2.9 eV, has (+1/0) shallow, about 0.025 eV from the conduction-band bottom by a hydrogen-like model.", "At a charge of +1, it has 3 Sn at 2.20 Å and 1 O at 2.57 Å, where O had 3 Sn at 2.06 Å and 1 O at 2.60 Å.", "In DD-RSH-CAM some of the charge is in a band at a charge of 0, so that state is left out.", "The defect's own relaxation in DD-RSH-CAM gained 0.01 eV at +1.", "These further numbers aren't settled. A state at a charge of 0 isn't counted, since some of the charge is in a band. If it is counted, then by DD-RSH-CAM's own states, at +1 and 0, (+1/0) lies 0.38 eV inside the conduction band. The energy of so spread an electron depends on the cell. At its one k-point, the perfect crystal's lowest empty level lies 1.06 eV above the conduction-band bottom, and the electron gains up to 0.45 eV by exchange with itself.", "A shallow level's depth isn't the hybrid's own, since the model takes the mass and permittivity that the study in r²SCAN used. In our tests on oxides of Zn, Cd or main-group metals, DD-RSH-CAM's gap was usually wider than the measured one, in nine of them by 0.7 eV on average. So this gap may be too wide, and levels may lie nearer one edge or both than is given."]}, "run_times": ["HSE06 single point, with a search for lower states, in our DFT code (72 atoms): 282 s on 8 vCPUs (AMD EPYC).", "HSE06 relaxation, with a search for lower states, in our DFT code, 3 runs (72 atoms): 14 to 21 s each on one H200.", "HSE06 band edges of the host in our DFT code (6 atoms): 7 s on 16 vCPUs (AMD EPYC).", "HSE06 relaxation of the host's own cell in our DFT code (6 atoms): 16 s on 8 vCPUs (AMD EPYC).", "HSE06 band edges of the host in our DFT code (6 atoms): 15 s on 8 vCPUs (AMD EPYC).", "DD-RSH-CAM single point, with a search for lower states, in our DFT code (72 atoms): 334 s on 8 vCPUs (AMD EPYC).", "DD-RSH-CAM relaxation, with a search for lower states, in our DFT code (72 atoms): 16 s on one H100.", "DD-RSH-CAM band edges of the host in our DFT code (6 atoms): 11 s on 16 vCPUs (AMD EPYC).", "DD-RSH-CAM relaxation of the host's own cell in our DFT code (6 atoms): 16 s on 8 vCPUs (AMD EPYC).", "DD-RSH-CAM band edges of the host in our DFT code (6 atoms): 15 s on 8 vCPUs (AMD EPYC).", "DD-RSH-CAM relaxation, with a search for lower states, in our DFT code, 2 runs (72 atoms): 24 to 29 s each on one H200.", "HSE06 single point of a reference in our DFT code, 2 runs (2 atoms): 5 to 10 s each on 8 vCPUs (AMD EPYC).", "r²SCAN single point, with a search for lower states, in our DFT code, 2 runs (72 atoms): 51 to 53 s each on 8 vCPUs (AMD EPYC).", "r²SCAN single point of a reference in our DFT code, 2 runs (2 atoms): 5 to 12 s each on 8 vCPUs (AMD EPYC)."]}